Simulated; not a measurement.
{"formula": "Ni2PdF6", "space_group": "P-31m", "property": "magnetic ordering temperature, exchange couplings and magnons", "method": {"name": "r²SCAN+U (U = 2.4 eV on Ni) fit to collinear orders' energies, with a classical Monte Carlo", "program": "The DFT code and UppASD 6.0.2", "known_error": "On oxides and fluorides with a U it was mostly too low, and came within a quarter of the measured ordering temperature for 7 of 9 in our first test but only 1 of 11 in a second, where it gave 0.1 to 2 times the measured one, and it was far too high for a ferromagnetic iodide."}, "notes": ["The couplings are from the energies of collinear orders, with the relaxed crystal held. 13 runs were made, in cells of up to 18 atoms. The k-meshes have 45 to 96 points.", "In a ferrimagnet the Curie–Weiss temperature describes only the susceptibility far above the transition, and says little about the transition itself.", "The magnons are from linear spin-wave theory without anisotropy.", "The Curie–Weiss temperature is much rougher than an ordering temperature, and can have the wrong sign where couplings compete.", "A coupling's neighbours are the number of such pairs that an atom of its first site has, on average.", "With the same couplings, quantum spins S would have mean-field and Curie–Weiss temperatures (S + 1)/S times as large as these classical ones.", "With a U the couplings and magnons may still be too strong. Classical spins order too low, which can hide that in the temperature.", "The remaining notes are on the crystal's structure and ground state.", "r²SCAN+U can choose the wrong magnetic order, or give one to a crystal that really has none."], "caution": "The crystal's structure or ground state is in some doubt; see the notes after the results.", "values": {"curie_temperature_K": 152, "mean_field_temperature_K": 196, "curie_weiss_temperature_K": -182, "model_keeps_the_order": true, "magnon_bandwidth_meV": 79, "spin_wave_stiffness_meV_Å2": 345, "exchange_stiffness_pJ_per_m": 2.6, "mean_spins_with_what_they_induce_μB": {"Ni": 2.0, "Pd": 2.0}, "chief_couplings": [{"pair": "Ni–Ni", "distance_Å": 2.99, "neighbours": 3, "spins": "parallel", "J_meV": 0.26}, {"pair": "Ni–Ni", "distance_Å": 4.64, "neighbours": 2, "spins": "parallel", "J_meV": -0.35}, {"pair": "Ni–Ni", "distance_Å": 5.18, "neighbours": 6, "spins": "parallel", "J_meV": 0.14}, {"pair": "Ni–Ni", "distance_Å": 5.52, "neighbours": 6, "spins": "parallel", "J_meV": 0.01}, {"pair": "Ni–Pd", "distance_Å": 3.78, "neighbours": 6, "spins": "opposed", "J_meV": -5.94}, {"pair": "Pd–Pd", "distance_Å": 4.64, "neighbours": 2, "spins": "parallel", "J_meV": -2.87}, {"pair": "Pd–Pd", "distance_Å": 5.18, "neighbours": 6, "spins": "parallel", "J_meV": 0.86}]}, "structure": {"cell": {"a": 5.176, "c": 4.636}, "sites": [["Ni", "2c", "1/3", "2/3", 0], ["Pd", "1b", 0, 0, 0.5], ["F", "6k", 0.3481, 0, 0.2317]], "relaxed_in": "r²SCAN+U (U = 2.4 eV on Ni)", "starting_structure": "a calculated one from the Alexandria database"}, "ground_state": {"method": "r²SCAN+U", "program": "dft", "energy_above_hull_meV_per_atom": 14, "magnetic_order": "ferrimagnetic"}, "notes_on_the_results": {"notes": ["They are fitted to E = −Σ J e·e over pairs of unit vectors, so a positive J favours parallel spins. There are 7 couplings, out to 5.5 Å, which take in those of longer bonds. The fit misses the energies by 0.03 meV per spin, where those energies span 48 meV per spin.", "All of one atom's couplings add up to: Ni +36.6, Pd +70.7 meV. In such a sum each counts as positive where it favours this order. In the model, parallel spins lie 48 meV per spin above this order, with the structure held.", "In the model this order is stable against every small turn, so no spiral, canting or other order lies lower.", "The remaining notes are on the crystal's structure and ground state.", "The crystal has moments on Pd, which has no U, and in our tests on such compounds the gap in r²SCAN+U was typically a third of HSE06's."]}, "run_times": {"this_property": ["r²SCAN+U single point, 12 runs (spin-polarised): from 9 s (9 atoms, 96 k-points) to 45 s (18 atoms, 45 k-points) on 4 vCPUs (AMD EPYC), summing to 3.9 min.", "r²SCAN+U single point (18 atoms, 45 k-points, spin-polarised): 9 s on 16 vCPUs (AMD EPYC).", "UppASD, classical Heisenberg Monte Carlo temperature scan with the model's ground state and spin waves (3 spins and 33 couplings per cell, supercells of some thousands of spins): 22 s on 16 vCPUs (AMD EPYC).", "Together these used 24 vCPU-minutes."]}}